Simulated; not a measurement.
{"formula": "Ca2MgAs2", "space_group": "Cmc2_1", "property": "point defect", "of": {"defect": "Li on Mg's site"}, "method": {"name": "DD-RSH-CAM supercell at one k-point, with the atoms held where r²SCAN+rVV10 left them after a search in PBEsol, and corrected for its size", "program": "VASP 6.6.1, with our DFT code for the band gap and the permittivities, and pydefect 0.10.1 for the correction", "known_error": "Four deep acceptors' levels were 0.4 to 1.2 eV deeper than measured."}, "notes": ["Charges from +1 to −1 were calculated, in a supercell of 50 atoms whose images lie 11.0 Å apart. There, at one mean-value k-point, away from Γ, VASP relaxed eight defect structures with PBEsol, and then, with r²SCAN+rVV10, the best at each charge that the defect held. A relaxation stops, often at its first step in the second functional, once it is predicted to gain under 4 meV more in the first or 8 meV in the second, and that gain is counted. One that runs out of steps may have up to 50 meV left. The size correction (after Kumagai and Oba) uses a static permittivity of 14.3 to 15.1 by axis.", "Only the nearest neighbours are listed, so longer bonds may be left out.", "A shallow level's depth isn't the hybrid's own, since the model takes its mass and permittivity from the study in r²SCAN.", "The remaining notes are on the crystal's structure and ground state.", "The gap in r²SCAN+rVV10 is typically 20 to 30% too narrow, by our tests."], "caution": "Some of these results are doubtful; see the notes after them.", "structure": {"cell": {"a": 4.284, "b": 16.198, "c": 7.205}, "sites": [["Ca", "4a", 0, 0.0345, 0], ["Ca", "4a", 0, 0.2013, 0.3364], ["Mg", "4a", 0, 0.4022, 0.157], ["As", "4a", 0, 0.1767, 0.7513], ["As", "4a", 0, 0.4383, 0.7918]], "relaxed_in": "r²SCAN+rVV10", "starting_structure": "a calculated one, made by putting other elements into a structure from the Materials Project or the Crystallography Open Database and relaxing it with the learned potential PET-OMat"}, "values": {"host_band_gap_eV": 2.09, "stable_charges": [0, -1], "transition_levels": [{"charges": "0/-1", "above_valence_band_eV": 0.04, "below_conduction_band_eV": 2.05, "kind": "shallow acceptor"}]}, "ground_state": {"method": "r²SCAN+rVV10", "program": "our DFT code", "energy_above_hull_meV_per_atom": 0, "magnetic_order": "none"}, "notes_on_the_results": {"notes": ["VASP then ran DD-RSH-CAM on two of the defect's structures and on the perfect cell, with the atoms held. Those are the states that were stable in r²SCAN or might become so, and the hybrid hasn't tested any other charge. The valence-band top is the perfect cell's highest level, moved by r²SCAN's step from its k-point to the true top, and the gap of 2.1 eV is DD-RSH-CAM's by our DFT code. DD-RSH-CAM's share of exact exchange falls from 100% at short range to 13% at long range, which is the inverse of the crystal's electronic permittivity, and is half way between at 0.4 Å.", "As the Fermi level rises through the gap, the defect's charge goes from 0 to −1. (0/−1) is shallow: no deeper state of its hole was found, and a hydrogen-like model with a calculated band mass of 0.66 free-electron masses binds it by roughly 0.041 eV. No positive state was found to be stable in the gap.", "Counting from the valence-band top, the study from r²SCAN+rVV10's energies, in HSE06's gap of 1.9 eV, has (0/−1) shallow, about 0.041 eV from the valence-band top by a hydrogen-like model.", "At a charge of −1, it has 4 As at 2.56 to 2.81 Å, where Mg had 4 As at 2.58 to 2.76 Å.", "In DD-RSH-CAM some of the charge is in a band at a charge of 0, so that state is left out.", "These further numbers aren't settled. A state at a charge of 0 isn't counted, since some of the charge is in a band. If it is counted, then by DD-RSH-CAM's own states, at 0 and −1, (0/−1) lies 0.27 eV above the valence-band top. The energy of so spread a hole depends on the cell. At its one k-point, the perfect crystal's highest filled level lies 0.14 eV below the valence-band top, and the hole gains up to 0.22 eV by exchange with itself."]}, "run_times": {"this_property": ["Our DFT code, r²SCAN DFPT permittivity and Born charges with their ground state (10 atoms, 60 k-points, further k-points of its own for the field's response): 27 s on 16 vCPUs (AMD EPYC).", "Our DFT code, RPA@r²SCAN dielectric matrix at one q-point with its ground state (10 atoms, 4 k-points, 1,043 empty bands, 150 eV screening cutoff): 26 s on 16 vCPUs (AMD EPYC).", "Our DFT code, DD-RSH-CAM single point (10 atoms, 48 k-points): 48 s on 16 vCPUs (AMD EPYC).", "Our DFT code, DD-RSH-CAM's screened stand-in single point with band energies (10 atoms, 48 k-points, bands at 2 k-points): 56 s on 16 vCPUs (AMD EPYC).", "Our DFT code, r²SCAN single point, 2 runs (10 atoms): 10 s (48 k-points) and 23 s (162 k-points) on 4 vCPUs (AMD EPYC).", "Our DFT code, r²SCAN single point with band energies, 4 runs (10 atoms, 48 k-points): from 9 s (bands at 7 k-points) to 32 s (bands at 67 k-points) on 4 vCPUs (AMD EPYC), summing to 66 s.", "Our DFT code, HSE06 single point with band energies (10 atoms, 48 k-points, bands at 2 k-points): 75 s on 16 vCPUs (AMD EPYC).", "Our DFT code, r²SCAN single point with band energies (10 atoms, 80 k-points, bands at 4 k-points): 14 s on 4 vCPUs (AMD EPYC).", "Our DFT code, r²SCAN DFPT Γ-point phonons, permittivity and Born charges with their ground state (10 atoms, 60 k-points, further k-points of its own for the field's response): 41 s on 16 vCPUs (AMD EPYC).", "pydefect, finite-size charge corrections, 8 runs: 2 to 3 s each on 4 vCPUs, summing to 18 s.", "Its runs, timed or not, include those on the perfect crystal, and the semilocal search for the defect's structures."]}}